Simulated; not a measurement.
{"formula": "MnAl(HPO4)2(OH)·6H2O", "space_group": "P-1", "property": "band gap and magnetic moments under pressure", "method": {"name": "r²SCAN+U+rVV10 (U = 1.7 eV on Mn), from cells of slightly less and more volume with the shape and atoms relaxed, at 0 K", "program": "dft", "known_error": "In our tests of r²SCAN on nine mostly stiff crystals without moments, the gap's dE/d ln V was on average 1.0 eV from the measured one and its dE/dP 7 meV per GPa, though a soft crystal's error per GPa can be many times that, and those tests say nothing of a magnet's slopes."}, "notes": ["Its molecules, chains or layers are only weakly bound to one another, so the modulus, and any slope per GPa, is rough.", "The remaining notes are on the crystal's structure and ground state.", "In our tests on oxides of divalent Mn or Ni, the gap in r²SCAN with a U was mostly too narrow, by up to 1.8 eV.", "r²SCAN+U+rVV10 can choose the wrong magnetic order, or give one to a crystal that really has none."], "caution": "Some of these results are doubtful; see the notes after them.", "structure": {"cell": {"a": 6.838, "b": 9.254, "c": 9.859, "alpha": 100.1, "beta": 107.42, "gamma": 97.49}, "sites": [["Mn", "2i", 0.1936, 0.7881, 0.4518], ["Al", "1a", 0, 0, 0], ["Al", "1d", 0.5, 0, 0], ["H", "2i", 0.01, 0.1581, 0.315], ["H", "2i", 0.0294, 0.4812, 0.3133], ["H", "2i", 0.0446, 0.4046, 0.1122], ["H", "2i", 0.1633, 0.532, 0.9091], ["H", "2i", 0.1835, 0.4944, 0.4728], ["H", "2i", 0.1755, 0.8074, 0.1843], ["H", "2i", 0.1956, 0.8116, 0.951], ["H", "2i", 0.218, 0.0886, 0.5721], ["H", "2i", 0.2193, 0.8199, 0.7285], ["H", "2i", 0.2772, 0.3484, 0.6303], ["H", "2i", 0.3475, 0.0916, 0.4628], ["H", "2i", 0.3768, 0.3927, 0.0337], ["H", "2i", 0.4157, 0.8287, 0.2402], ["H", "2i", 0.4172, 0.351, 0.5283], ["H", "2i", 0.4658, 0.4639, 0.2899], ["P", "2i", 0.2292, 0.2102, 0.8443], ["P", "2i", 0.3844, 0.2161, 0.2433], ["O", "2i", 0.0687, 0.158, 0.9131], ["O", "2i", 0.0916, 0.6099, 0.8758], ["O", "2i", 0.0933, 0.8067, 0.644], ["O", "2i", 0.1132, 0.5516, 0.4048], ["O", "2i", 0.1306, 0.2183, 0.686], ["O", "2i", 0.1655, 0.1214, 0.191], ["O", "2i", 0.2282, 0.9203, 0.9826], ["O", "2i", 0.276, 0.0268, 0.5087], ["O", "2i", 0.2911, 0.7839, 0.2583], ["O", "2i", 0.3276, 0.382, 0.9274], ["O", "2i", 0.361, 0.4154, 0.5923], ["O", "2i", 0.3576, 0.3785, 0.2147], ["O", "2i", 0.402, 0.1205, 0.8613], ["O", "2i", 0.4817, 0.8413, 0.8448], ["O", "2i", 0.4922, 0.233, 0.4069]], "relaxed_in": "r²SCAN+U+rVV10 (U = 1.7 eV on Mn)", "starting_structure": "a calculated one from the Open Quantum Materials Database"}, "values": {"gap_slope_with_pressure_meV_per_GPa": -5.9, "gap_slope_with_log_volume_eV": 0.25, "least_direct_gap_slope_with_log_volume_eV": 0.25, "log_moment_slope_with_log_volume": 0.0, "hydrostatic_bulk_modulus_GPa": 42.5}, "ground_state": {"method": "r²SCAN+U+rVV10", "program": "dft", "energy_above_hull_meV_per_atom": 5, "band_gap_eV": 4.18, "magnetic_order": "ferromagnetic", "kind_of_order_is_decided_in_this_method": false}, "notes_on_the_results": {"notes": ["With 2% less and more volume (steps of 0.02 in ln V), and the shape and atoms relaxed, in the same magnetic order, the pressure changes by +0.90 and −0.80 GPa, which is a bulk modulus of 42.5 GPa. Each 1% of volume changes a by 0.20%, b by 0.54% and c by 0.26%, and the angles too.", "The r²SCAN+U+rVV10 gap changes by −3 meV when squeezed and by +7 meV when stretched, so dE/d ln V is 0.25 eV and dE/dP is −5.9 meV per GPa. The two sides differ, so that slope is rough.", "The gap stays direct, so the least direct gap has nearly the same slope.", "The integral of the spin density's size, which is 0.15 μB per atom, changes by 0.00% when squeezed and by 0.00% when stretched, so d ln m/d ln V is 0.00. The net moment doesn't change.", "A slope of under 1 eV in the volume is within the method's error, so even its sign is unsure.", "The remaining notes are on the crystal's structure and ground state.", "The magnetic order is undecided, since the lowest states are too close to rank with confidence.", "The gap depends on the order: in r²SCAN+U+rVV10 and on the same k-points, another state, with opposed spins and no net moment, has a gap that is 0.10 eV wider."]}, "run_times": {"this_property": ["r²SCAN+U+rVV10 relaxation in a fixed cell, 9 runs (68 atoms, 72 k-points, spin-polarised): from 42 s (1 step) to 11 min (8 steps) on 16 vCPUs, summing to 44 min.", "r²SCAN+U+rVV10 single point with band energies, 3 runs (68 atoms, 72 k-points, bands at 80 k-points, spin-polarised): 92 s to 2.0 min each on 16 vCPUs, summing to 5.2 min.", "Together these used 13 vCPU-hours."]}}